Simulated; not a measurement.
{"material": "amorphous P₁₅Te₅₀S₃₅", "nominal_atomic_percent": {"P": 15.0, "S": 35.0, "Te": 50.0}, "how_its_cells_were_made": "A learned potential (a NEP) cooled 6 melts of about 100 atoms (starting temperature 1200 K) at 0.7 K/ps, under 0.3 GPa, and another, PET-MAD, annealed them. VASP, in r²SCAN+rVV10 without spin, then relaxed each glass's atoms and volume at 0 K. The melts were cooled under a load, which was chosen to bring six trial glasses near their measured densities. So fast a quench leaves more disorder than a real glass has, and the composition may really crystallise or unmix.", "cells": 6, "density": {"method": "The volume that VASP's r²SCAN+rVV10 gave after the learned potential's quench.", "known_error": "It was about 4% under the measured density in 32 chalcogenide glasses and films.", "g_per_cm3": 4.25}, "thermal_conductivity": {"method": "Calculated by the harmonic theory of Allen and Feldman, in r²SCAN+rVV10 without spin, by our plane-wave PAW DFT code. That relaxed each cell's atoms again at its volume, to 0.003 eV/Å, and found its force constants by perturbation theory, at 300 eV and Γ. They were interpolated to 4×4×4 wavevectors. The long-ranged forces of the Born charges are left out in every cell, and the levels there are smeared by 0.05 eV. A mode's diffusivity sums its couplings to the others by the heat flux, and we gave that sum's delta function a Gaussian's standard deviation of 0.4 to 0.44 meV, which is four spacings of the lower half of the modes. The modes have Bose–Einstein statistics, and the structure is frozen at every temperature. Anharmonicity, the long free paths of sound waves, any electrons' heat and a film's interfaces are left out.", "known_error": "It usually reads low, and it failed its check on changes. For about 35 chalcogenide glasses and films at room temperature, it gave a median of about 0.75 of the measured value, and 0.6 to 1.15 for eight in ten. Most bulk selenides read about 0.7, as did Ge₂Sb₂Te₅, the best-measured film, while one laboratory's films and two Te-rich glasses mostly read high. It followed the changes among bulk Ge–Ga–Se glasses, but among like tellurides it did worse than assuming none. Other temperatures are unchecked, and many such glasses soften or crystallise below 600 K.", "numerical_tests": "In tests on about ten chalcogenide cells, another k-point moved the value at 300 K by up to 4%, and the recommended 500 eV by about 1% at most. Leaving out the Born charges' forces lowered it by 2 to 6%. VASP's force constants, with our own sum, gave 7% more in one cell. Twice the atoms moved GeSe₂'s by −1 ± 3%.", "at_300_k_w_per_m_k": 0.133, "its_standard_error_over_the_cells": 0.003, "by_cell_at_300_k_w_per_m_k": {"1": 0.133, "2": 0.135, "3": 0.144, "4": 0.134, "5": 0.13, "6": 0.123}, "thermal_diffusivity_at_300_k_mm2_per_s": 0.11, "by_temperature_w_per_m_k": {"100 K": 0.122, "150 K": 0.129, "200 K": 0.131, "250 K": 0.133, "300 K": 0.133, "400 K": 0.134, "500 K": 0.135, "600 K": 0.135}, "notes_on_the_results": {"cautions": ["Cell 1: Its response to a field was very uneven, or off by over 10% by the program's estimate, so it was run again without the field."]}}, "minimum_thermal_conductivity": {"method": "Cahill and Pohl's formula, for comparison, with the speeds of sound from Voigt's averages of VASP's r²SCAN+rVV10 elastic constants. For those a learned potential proposed how the ions follow a strain.", "known_error": "It reads high. For about 35 chalcogenides, the value at 300 K was a median 1.3 times the measured one, and 1.1 to 2.1 for eight in ten. Such cells' Young's moduli average about 14% under the measured ones, so the speeds are probably a little low.", "longitudinal_and_transverse_speeds_km_per_s": [2.35, 1.24], "at_300_k_w_per_m_k": 0.27, "at_high_temperature_w_per_m_k": 0.27}, "thermodynamics": {"method": "Our harmonic sums over the same r²SCAN+rVV10 modes of our DFT code, at constant volume.", "known_error": "They weren't checked against measurements. They leave out anharmonicity, expansion, the glass transition and the configurational entropy.", "heat_capacity_j_per_g_k": {"100 K": 0.207, "150 K": 0.243, "200 K": 0.264, "250 K": 0.278, "300 K": 0.287, "400 K": 0.297, "500 K": 0.302, "600 K": 0.305}, "vibrational_entropy_at_300_k_j_per_k_and_mole_of_atoms": 40.4, "zero_point_energy_mev_per_atom": 32.4}, "vibrations": {"method": "Our sums over the same harmonic r²SCAN+rVV10 modes and Allen–Feldman diffusivities of our DFT code, with the cells pooled. A participation ratio is 1 where all atoms share a mode's energy equally.", "known_error": "They weren't checked against measurements. In four cells of various glasses, VASP's wavenumbers agreed within about 5 cm⁻¹ (root mean square). So small a cell describes the lowest band poorly, and overstates a localised mode's participation ratio.", "columns": ["per cent of the modes", "their mean diffusivity in mm²/s", "per cent of the conductivity at 300 K", "their mean participation ratio at Γ"], "by_wavenumber_per_cm": {"0 to 50": [18.5, 0.268, 49.3, 0.35], "50 to 100": [24.1, 0.143, 34.1, 0.36], "100 to 150": [15.5, 0.063, 9.5, 0.23], "150 to 200": [14.2, 0.035, 4.7, 0.16], "200 to 250": [6.1, 0.025, 1.4, 0.16], "250 to 300": [3.4, 0.008, 0.2, 0.09], "300 to 350": [2.5, 0.004, 0.1, 0.04], "350 to 400": [3.7, 0.007, 0.2, 0.07], "400 to 450": [3.2, 0.007, 0.2, 0.07], "450 to 500": [3.3, 0.006, 0.1, 0.07], "500 to 550": [1.7, 0.004, 0.0, 0.05], "550 to 600": [0.8, 0.004, 0.0, 0.05], "600 to 650": [1.7, 0.007, 0.1, 0.03], "650 to 700": [1.1, 0.001, 0.0, 0.03], "700 to 750": [0.2, 0.0, 0.0, 0.03]}}, "run_times": ["r²SCAN+rVV10 relaxation, perturbation theory with a field and Allen–Feldman sums in our DFT code (96 atoms): 746 s on 16 vCPUs (AMD EPYC).", "r²SCAN+rVV10 relaxation, perturbation theory and Allen–Feldman sums in our DFT code, 6 runs (96 to 104 atoms): 617 to 1,013 s each on 16 vCPUs (AMD EPYC)."]}